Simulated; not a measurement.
{"formula": "MnSnSbO6", "space_group": "C2/c", "property": "magnetic ordering temperature, exchange couplings and magnons", "method": {"name": "r²SCAN+U (U = 1.7 eV on Mn) fit to collinear orders' energies, with a classical Monte Carlo", "program": "The DFT code and UppASD 6.0.2", "known_error": "On oxides and fluorides with a U it was mostly too low, and came within a quarter of the measured ordering temperature for 7 of 9 in our first test but only 1 of 11 in a second, where it gave 0.1 to 2 times the measured one, and it was far too high for a ferromagnetic iodide."}, "notes": ["These values belong to the calculated collinear order, which may well not be the real one, and another order would have others.", "The couplings are from the energies of collinear orders, with the relaxed crystal held. 15 runs were made, in cells of up to 72 atoms. The k-meshes have 24 to 54 points.", "The model leaves out anisotropy, which can hold a collinear order against a small gain.", "The Curie–Weiss temperature is much rougher than an ordering temperature, and can have the wrong sign where couplings compete.", "A coupling's neighbours are the number of such pairs that an atom of its first site has, on average.", "With the same couplings, quantum spins S would have mean-field and Curie–Weiss temperatures (S + 1)/S times as large as these classical ones.", "With a U the couplings and magnons may still be too strong. Classical spins order too low, which can hide that in the temperature.", "The values leave out spin–orbit coupling.", "The remaining notes are on the crystal's structure and ground state.", "In our tests on oxides, the gap in r²SCAN with a U missed measured ones by 0.5 eV on average, and was about as often too wide as too narrow.", "r²SCAN+U can choose the wrong magnetic order, or give one to a crystal that really has none.", "With a U, an order of the d orbitals can distort a crystal far more than it really does."], "structure": {"cell": {"a": 5.124, "b": 9.164, "c": 8.779, "beta": 91.16}, "sites": [["Mn", "4a", 0, 0, 0], ["Sn", "4e", 0, 0.3206, 0.25], ["Sb", "4e", 0, 0.6523, 0.25], ["O", "8f", 0.1684, 0.4939, 0.372], ["O", "8f", 0.1696, 0.191, 0.8679], ["O", "8f", 0.1745, 0.1509, 0.3766]], "relaxed_in": "r²SCAN+U (U = 1.7 eV on Mn)", "starting_structure": "a calculated one from the Alexandria database"}, "values": {"curie_temperature_K": null, "mean_field_temperature_K": null, "curie_weiss_temperature_K": 57, "model_keeps_the_order": false, "magnon_bandwidth_meV": null, "mean_spins_with_what_they_induce_μB": {"Mn": 4.0}, "chief_couplings": [{"pair": "Mn–Mn", "distance_Å": 4.39, "neighbours": 2, "J_meV": 0.03}, {"pair": "Mn–Mn", "distance_Å": 5.12, "neighbours": 2, "J_meV": 0.6}, {"pair": "Mn–Mn", "distance_Å": 5.25, "neighbours": 2, "J_meV": -0.76}, {"pair": "Mn–Mn", "distance_Å": 5.25, "neighbours": 2, "J_meV": -0.04}, {"pair": "Mn–Mn", "distance_Å": 6.68, "neighbours": 2, "J_meV": 1.68}, {"pair": "Mn–Mn", "distance_Å": 6.81, "neighbours": 4, "J_meV": -0.03}, {"pair": "Mn–Mn", "distance_Å": 6.88, "neighbours": 4, "J_meV": 2.98}]}, "ground_state": {"method": "r²SCAN+U", "program": "dft", "energy_above_hull_meV_per_atom": 140, "magnetic_order": "ferromagnetic"}, "notes_on_the_results": {"notes": ["They are fitted to E = −Σ J e·e over pairs of unit vectors, so a positive J favours parallel spins. There are 7 couplings, out to 6.9 Å, which take in those of longer bonds. The fit has no separate term for one bond within that reach, at 6.81 Å, so its coupling is either missing or taken in by others. The fit misses the energies by 0.02 meV per spin, where those energies span 15 meV per spin.", "All of one atom's couplings add up to: Mn +14.8 meV.", "Cooled in UppASD, the model ends in a spiral with a period of about 7.0 Å, 0.44 meV per spin below this order. That gain is 5.7% of the cooled state's energy. In that state the Mn–Mn pairs at 5.12 Å that are parallel in this order have a mean cosine of −0.22, and the Mn–Mn pairs at 5.25 Å that are parallel in this order have a mean cosine of −0.62.", "In a classical Monte Carlo (UppASD) the cooled state orders at 44 K, against 60 K in mean field. Since that state isn't the collinear order that was calculated, neither of its temperatures is given as a value.", "The remaining notes are on the crystal's structure and ground state.", "The crystal's relaxation began in space group P-31c with 18 atoms in the primitive cell, and didn't keep that symmetry."]}, "run_times": {"this_property": ["r²SCAN+U single point, 15 runs (spin-polarised): from 11 s (36 atoms, 54 k-points) to 56 s (72 atoms, 36 k-points) on 16 vCPUs (AMD EPYC), summing to 9.1 min.", "UppASD, classical Heisenberg Monte Carlo temperature scan with the model's ground state (4 spins and 36 couplings per cell, supercells of some thousands of spins): 31 s on 16 vCPUs (AMD EPYC).", "Together these used 2.6 vCPU-hours."]}}